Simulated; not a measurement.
{"formula": "AlP", "space_group": "F-43m", "property": "a dopant's or impurity's charge states, levels and formation energy", "of": {"defect": "interstitial F"}, "series": ["Guests between the atoms in AlP (F-43m)", "F between the atoms in different crystals"], "results": {"r²SCAN": {"method": {"name": "r²SCAN supercell at one k-point, searched from several starting structures in PBEsol, corrected for its size, and set against HSE06's band edges, with the energies of the states that are stable or nearly so from a larger supercell of 128 atoms", "program": "VASP 6.6.1 for the supercells and the alignment of the band edges, and our DFT code for the host's permittivities, gap in HSE06 and competing phases, with our own scripts for the search, the relaxations and the size correction", "known_error": "As it's run here, against 10 measured levels of interstitials (all in Si or Ge), this method was 0.08 eV off on average, or 7% of the gap (18% at worst), where guessing mid-gap is 27% off. Any that it didn't find in the gap (2) count as at its edge. That passed our mark. The tests of the method as it's run here weren't blind: the calculation, and our rules for which values count, were refined after results on those cases had been seen, though nothing was fitted to them. Formation energies were checked only for 8 interstitial 3d metals in Si, and were 0.43 eV (16%) from measured ones on average, and mostly too low.", "formation_energies": "They are VASP's, all raised by 0.05 eV, which is our DFT code's difference from it on single points at a charge of −1, each with its own elements. That is because VASP's PAW files here are lighter."}, "values": {"host_band_gap_in_HSE06_eV": 2.28, "stable_charges": [1, -1], "transition_levels": [{"charges": "+1/-1", "above_valence_band_eV": 0.67, "below_conduction_band_eV": 1.61}], "formation_energy_with_fermi_level_at_valence_band_top_eV": {"+1": 1.98, "-1": 3.33}, "formation_energy_with_fermi_level_in_mid_gap_eV": 2.18, "growth_for_these_energies": {"favours_the_defect": "most", "chemical_potentials_from_elements_at_0_K_eV": {"F": -4.67}, "in_equilibrium_with": ["elemental P", "solid AlF₃ from the Materials Project"]}}, "bader_charges": {"method": "Bader's partition of r²SCAN's density in our DFT code, on VASP's structures and spins, in units of e. They are usually much smaller than formal charges.", "by_the_cell's_charge": {"+1": {"guest": -0.87, "nearest_neighbours": [{"element": "Al", "count": 1, "mean_charge": 2.3, "in_the_perfect_crystal": 2.21}, {"element": "P", "count": 1, "mean_charge": -1.04, "in_the_perfect_crystal": -2.21}]}, "−1": {"guest": -0.98, "nearest_neighbours": [{"element": "Al", "count": 4, "mean_charge": 2.25, "in_the_perfect_crystal": 2.21}]}}}, "second_code": {"method": "Our DFT code repeated the stable states in r²SCAN as single points on VASP's structures and spins, with its own PAW files and its own energies of the elements. It then searched each for a lower electronic state, with the spin free and the atoms held. The structures, the band edges, any change in a larger supercell and any hydrogen-like estimate are taken from the first calculation, so those aren't checked.", "levels_above_valence_band": {"(+1/−1)": {"VASP_eV": 0.67, "dft_eV": 0.68, "difference_as_percent_of_the_gap": 0.1}}, "formation_energy_from_the_elements_in_mid_gap": {"VASP_eV": -2.54, "dft_eV": -2.49, "difference_as_percent": 2.0}, "search_by_charge": {"+1": "It found no state more than 0.05 eV lower.", "−1": "It found no state more than 0.05 eV lower."}}}, "HSE06": {"method": {"name": "HSE06 supercell at one k-point, with the atoms relaxed from where r²SCAN left them after a search in PBEsol, and corrected for its size, with r²SCAN's changes of energy in a larger supercell of 128 atoms", "program": "Our DFT code, after the semilocal runs in VASP 6.6.1, with our own scripts for the search, the relaxations and the size correction", "known_error": "As it's run here, against 9 measured levels of interstitials (all in Si or Ge), this method was 0.13 eV off on average, or 12% of the gap (28% at worst), where guessing mid-gap is 26% off. Any that it didn't find in the gap (2) count as at its edge. That missed our pass mark, since it lacked over a fifth of the levels. It gave no value for 1 more. The tests of the method as it's run here weren't blind: the calculation, and our rules for which values count, were refined after results on those cases had been seen, though nothing was fitted to them."}, "values": {"host_band_gap_eV": 2.28, "stable_charges": [1, -1], "transition_levels": [{"charges": "+1/-1", "above_valence_band_eV": 0.71, "below_conduction_band_eV": 1.57}]}}, "DD-RSH-CAM": {"method": {"name": "DD-RSH-CAM supercell at one k-point, with the atoms relaxed from where r²SCAN left them after a search in PBEsol, and corrected for its size, with r²SCAN's changes of energy in a larger supercell of 128 atoms", "program": "Our DFT code, after the semilocal runs in VASP 6.6.1, with our own scripts for the search, the relaxations and the size correction", "known_error": "As it's run here, against 9 measured levels of interstitials (all in Si or Ge), this method was 0.23 eV off on average, or 20% of the gap (54% at worst), and mostly too high, where guessing mid-gap is 26% off. Any that it didn't find in the gap (2) count as at its edge. That missed our pass mark, since it lacked over a fifth of the levels. It gave no value for 1 more. The tests of the method as it's run here weren't blind: the calculation, and our rules for which values count, were refined after results on those cases had been seen, though nothing was fitted to them."}, "values": {"host_band_gap_eV": 2.49, "stable_charges": [1, -1], "transition_levels": [{"charges": "+1/-1", "above_valence_band_eV": 0.89, "below_conduction_band_eV": 1.6}]}}}, "agreement": "The functionals r²SCAN, HSE06 and DD-RSH-CAM agree that this defect can turn positive (a donor level) or negative (an acceptor level), and that it is stable at a charge of +1 and −1. A level counts here however deep it is, and needn't dope the crystal. The one level that can be compared is (+1/−1): r²SCAN, HSE06 and DD-RSH-CAM put it 29%, 31% and 36% of the way up their gaps, and differ by 7% of the gap. These results aren't independent: the hybrids start from r²SCAN's structures and spins, or from each other's, and try no other charge, and r²SCAN takes HSE06's band edges.", "formation_energy_from_the_elements_in_mid_gap": {"about": "The guest comes from its element at 0 K, and any atom that it replaces returns to its own, so no compound limits their chemical potentials. The Fermi level is in the middle of HSE06's gap, and each method has its own lowest charge there. The elements have r²SCAN's structures and magnetic orders in each method, but for weak moments and moves worth under 0.05 eV, and any change that r²SCAN found in a larger supercell is added in each. Unless it's noted otherwise, the r²SCAN and rev-vdW-DF2 values are VASP's, shifted by our DFT code's difference from it on single points in r²SCAN. The HSE06 value comes from the same code and supercells as its levels, with no dispersion forces. The rev-vdW-DF2 value comes from single points in VASP on r²SCAN's structures and spins, at each charge within 0.5 eV of the lowest in r²SCAN. HSE06's and rev-vdW-DF2's formation energies haven't been checked against measurements.", "r²SCAN": {"program": "VASP, shifted towards our DFT code", "charge": -1, "energy_eV": -2.49}, "HSE06": {"program": "our DFT code", "charge": -1, "energy_eV": -2.31, "by_charge_with_fermi_level_at_valence_band_top_eV": {"+1": -2.6, "−1": -1.17}}, "rev-vdW-DF2": {"program": "VASP, shifted towards our DFT code", "charge": -1, "energy_eV": -2.54}, "agreement": {"on_the_sign": "they agree", "spread_eV": 0.23, "spread_as_percent_of_the_mean_size": 9}}, "explaining_quantities": {"about": "These are for the first supercell, and the charges that came out stable, except those whose energy is only an estimate. Each functional relaxes from the last one's structure, and stops once it's predicted to gain under 8 meV more (16 in r²SCAN, after its first step), so distances may be a few hundredths of an Å off its own minimum, or still the last one's. One k-point can split bonds that should be equal, by as much as 6% for a soft centre in a narrow gap, and so a splitting of that size doesn't show a real distortion. A guest's move off its site may be false too. Orbitals are Kohn–Sham ones at the supercell's one k-point, which misses the band edges, and count from that functional's own valence-band top with no correction for the cell's charge, so they aren't transition levels. The nearest atoms needn't all be bonded.", "host_band_edges_on_r²SCAN's_structure_with_the_mean_potentials_aligned": {"r²SCAN": {"valence_band_top_eV": 0.0, "conduction_band_bottom_eV": 1.93}, "HSE06": {"valence_band_top_eV": -0.3, "conduction_band_bottom_eV": 1.98}}, "host_static_permittivity_in_r²SCAN_principal_values": [9.5, 9.5, 9.5], "r²SCAN": {"moments_and_shares": "within VASP's atomic spheres", "by_charge": {"+1": {"nearest_atoms_Å": {"Al": [1.77, 2.88], "P": [1.96, 2.88]}, "largest_move_of_a_host_atom_Å": 0.7, "the_cell's_moment_μB": 0, "highest_filled_orbital": {"eV": -0.21, "percent_on_the_guest": 0}, "lowest_empty_orbital": {"eV": 1.83, "percent_on_the_guest": 17}}, "-1": {"no_atom_moved_in_this_functional": true, "nearest_atoms_Å": {"Al": [2.08, 2.11, 2.19, 2.5]}, "largest_move_of_a_host_atom_Å": 0.24, "the_cell's_moment_μB": 0, "highest_filled_orbital": {"eV": 0.0, "percent_on_the_guest": 0}, "lowest_empty_orbital": {"eV": 2.56, "percent_on_the_guest": 1}}}}, "HSE06": {"moments_and_shares": "Hirshfeld's and Voronoi's, in our DFT code", "by_charge": {"+1": {"nearest_atoms_Å": {"Al": [1.75, 3.0], "P": [1.78, 2.9]}, "largest_move_of_a_host_atom_Å": 0.59, "the_cell's_moment_μB": 0, "highest_filled_orbital": {"eV": -0.25, "percent_on_the_guest": 0}, "lowest_empty_orbital": {"eV": 2.62, "percent_on_the_guest": 10}}, "-1": {"nearest_atoms_Å": {"Al": [2.08, 2.11, 2.19, 2.5]}, "largest_move_of_a_host_atom_Å": 0.23, "the_cell's_moment_μB": 0, "highest_filled_orbital": {"eV": -0.05, "percent_on_the_guest": 0}, "lowest_empty_orbital": {"eV": 2.94, "percent_on_the_guest": 0}}}}, "DD-RSH-CAM": {"moments_and_shares": "Hirshfeld's and Voronoi's, in our DFT code", "by_charge": {"+1": {"nearest_atoms_Å": {"P": [1.73, 2.94], "Al": [1.75, 3.02]}, "largest_move_of_a_host_atom_Å": 0.56, "the_cell's_moment_μB": 0, "highest_filled_orbital": {"eV": -0.24, "percent_on_the_guest": 0}, "lowest_empty_orbital": {"eV": 2.92, "percent_on_the_guest": 9}}, "-1": {"nearest_atoms_Å": {"Al": [2.07, 2.1, 2.18, 2.5]}, "largest_move_of_a_host_atom_Å": 0.24, "the_cell's_moment_μB": 0, "highest_filled_orbital": {"eV": -0.06, "percent_on_the_guest": 0}, "lowest_empty_orbital": {"eV": 3.15, "percent_on_the_guest": 0}}}}}, "structure": {"host": {"relaxed_in": "r²SCAN", "relaxed_by": "our DFT code", "cell": {"a": 5.478}, "sites": [["Al", "4a", 0, 0, 0], ["P", "4c", 0.25, 0.25, 0.25]], "starting_structure": "a measured one from the Crystallography Open Database"}, "defect_in_r²SCAN": {"supercell_vectors_Å": [[-8.218, 0.0, 8.218], [0.0, 8.218, 8.218], [-8.218, 8.218, 0.0]], "the_16_nearest_atoms_from_the_guest_by_charge_Å": {"+1": [["Al", -0.73, 1.42, 0.78], ["P", 1.4, -0.31, -1.33], ["Al", -0.38, -1.53, -2.41], ["P", -2.0, -0.08, 2.07], ["Al", 2.47, -1.53, 0.46], ["P", -1.81, 2.64, -0.87], ["P", -1.74, -2.72, -0.87], ["P", 0.93, 2.62, 1.87], ["P", 0.93, -2.72, 1.81], ["Al", -3.19, -1.43, 0.51], ["Al", -0.45, -1.43, 3.26], ["Al", 2.35, 1.57, -2.28], ["P", -1.77, -0.07, -3.63], ["Al", -3.17, 1.25, -2.24], ["P", 3.7, -0.07, 1.85], ["Al", 2.3, 1.25, 3.24]], "-1": [["Al", -1.17, 1.15, -1.28], ["Al", 1.29, 1.17, 1.19], ["Al", -1.22, -1.35, 1.22], ["Al", 1.44, -1.46, -1.43], ["P", 0.06, 2.78, -0.06], ["P", 0.06, -0.09, 2.79], ["P", -2.79, -0.09, -0.06], ["P", 0.09, -0.11, -2.86], ["P", 2.86, -0.1, -0.08], ["P", 0.08, -2.88, -0.07], ["Al", -1.32, 4.06, 1.32], ["Al", -4.08, 1.29, 1.32], ["Al", -1.32, 1.29, 4.08], ["Al", 1.44, 4.06, -1.44], ["Al", -4.07, -1.46, -1.44], ["Al", 1.44, -1.46, 4.08]]}}}, "notes": {"on all the methods": ["Charges from +1 to −1 were calculated, in a supercell of 54 atoms whose images lie 11.6 Å apart. There, at one mean-value k-point, away from Γ, VASP relaxed 39 defect structures with PBEsol, and then, with r²SCAN, the best at each charge that the defect held. A relaxation stops, often at its first step in the second functional, once it is predicted to gain under 4 meV more in the first or 8 meV in the second (16 after its first step), and that gain is counted. One that runs out of steps may have up to 50 meV left. The size correction (after Kumagai and Oba) uses a static permittivity of 9.5. Of the structures in PBEsol, 24 began from random places, at charges of +1 and −1, and one of these came to no usable end. Where PBEsol left other forms near the best there, the lowest few were relaxed in r²SCAN too. Last, three in PBEsol began from the best structure of a nearby charge. That stage found no clearly lower state that is counted. Since the first supercell's size can decide between close structures, three more of them, at charges of +1 and −1, were relaxed in r²SCAN in a larger one too. No clearly lower state came of that.", "Only its likeliest places and some random ones were calculated, so a lower one may have been missed.", "A guest that takes a host atom's site, and leaves that atom between the others, can count as this defect too, but the search often misses such forms. The values aren't compared with those of the two as separate defects, which may cost less.", "Only the nearest neighbours are listed, so longer bonds may be left out.", "Every value leaves out spin–orbit coupling, which in r²SCAN narrows the host's gap by 0.02 eV (1%).", "The host was relaxed with its symmetry kept. On a coarser k-mesh that both codes took, VASP's gap with the supercell's PAW files differs from our DFT code's in HSE06 by +0.004 eV (+0.2%), and in DD-RSH-CAM by +0.014 eV (+0.6%).", "DD-RSH-CAM's share of exact exchange comes from the electronic permittivity in r²SCAN, and wasn't made self-consistent. Fitted to the screening in the random-phase approximation on r²SCAN's bands, its inverse range is 1.23 Å⁻¹.", "The search can still miss a lower structure. In 91 settled defects of a random sample, twelve further random starting structures at each charge that they held lowered the least energy at some Fermi level by over 0.1 eV in 11, in r²SCAN's first supercell. The median of those falls was 0.4 eV (17% of the gap), and the largest 1.9 eV. Counting unstable charges too, 27 of 424 states fell by over 0.1 eV. This record's values include no such further random structures.", "To scale any error here, 0.1 eV is 4.4% of this crystal's gap in HSE06. The tests and other runs of ours that the methods' notes cite mostly used earlier builds of the programs."], "on r²SCAN": ["Aligned by the mean electrostatic potential, HSE06's valence-band top lies 0.30 eV below r²SCAN's, and its conduction-band bottom 0.05 eV above r²SCAN's, whose gap is 1.93 eV with the supercell's settings. Unless it is said below, a deep level stays put while those edges move, so its depth changes by that edge's shift.", "With r²SCAN, VASP also relaxed the states that are stable or nearly so in a larger supercell, of 128 atoms whose images lie 15.5 Å apart, and corrected them likewise. That changed their energies by +0.07 eV at +1, −0.02 eV at 0, +0.04 eV at 0 with the hole trapped and −0.04 eV at −1. The results include those changes, while the structures and the relaxation that follows a capture are the first cell's. Any other charge takes the change of the nearest one that was repeated without a trapped carrier. Counting from the valence-band top, the first cell alone gave (+1/−1) at 0.73 eV.", "The level (+1/−1) takes more than one electron at once (negative U), and there the charge 0 lies 0.45 eV higher with its hole self-trapped (and its self-interaction taken out).", "At a charge of −1, it has 4 Al at 2.08 to 2.50 Å. At a charge of +1, it has 1 Al at 1.77 Å and 1 P at 1.96 Å.", "From its element at 0 K, whatever else that would form, it costs 4.67 eV less.", "The following capture's numbers are only for information, and aren't settled, since one of its two states is never stable. At a charge of 0 the defect can capture an electron from the conduction-band bottom, which frees 2.06 eV. The atoms then move, by 3.0 amu^½ Å in mass-weighted distance, and give 0.75 eV to phonons, so the emission peaks at 1.30 eV. Of that relaxation, 0.11 eV is the correction for the cell's size, mostly for the ions' polarisation beyond it. The motion and its forces are only those within the cell. By the forces that set off that motion, the phonons' mean energy is 37 meV, and so the Huang–Rhys factor is 20. That makes the band 0.40 eV wide at half its height in the cold, and 0.50 eV at 300 K. The two states' parabolas cross 0.57 eV up, which is the classical barrier to capture without light. Any error in HSE06's gap passes into these energies. This capture is at the level (0/−1), 0.23 eV above the valence-band top and 2.06 eV below the conduction-band bottom. That isn't among the levels above, since the state at a charge of 0 misses being stable by 0.45 eV where it comes nearest. In that state the hole traps itself. 45% of its orbital is on one P, with 14% on one F and 15% in all on two more P nearby. The first P's 4 bonds to Al, of 2.33 to 2.38 Å, lengthen by between 0.01 and 0.32 Å. The P moves 0.23 Å relative to those neighbours. Farther out, one F at 2.78 Å moves most, by 0.43 Å.", "With the Fermi level at the valence-band top, the formation energy is 3.10 eV at a charge of 0. By these runs that charge is never stable.", "F₂ is taken as no richer than at 1000 K and 1 bar, and all else is at 0 K.", "The chemical potentials rest on energies at 0 K in r²SCAN, by our DFT code, of the elements, the host and any competing phases, each relaxed within its symmetry and searched for lower magnetic states in small cells. Those phases were picked from lists of known and predicted crystals by earlier calculations and learned potentials' estimates, so one may have been missed. Unmeasured cells that seem to be only the host with a little of the guest weren't counted."], "on HSE06": ["Our DFT code then relaxed the perfect cell and four of the defect's structures in HSE06, on the same lattice. The perfect cell's atoms hardly moved. The valence-band top is the perfect cell's highest level, moved by HSE06's step from its k-point to the true top, and the gap of 2.3 eV is HSE06's by our DFT code.", "At each structure's end our DFT code searched for a lower electronic state, with the net spin free. The atoms were held in that search, so it can miss a state that is lower only once they have moved. For the states that count it found none more than 0.03 eV lower.", "With r²SCAN, VASP also relaxed the states that are stable or nearly so in a larger supercell, of 128 atoms whose images lie 15.5 Å apart, and corrected them likewise. That changed their energies by +0.07 eV at +1, +0.04 eV at 0 and −0.04 eV at −1. HSE06 wasn't run in that cell, and its energies at those charges are given the same changes. Any other charge takes the change of the nearest one that was repeated without a trapped carrier. Where its own hole is spread and not trapped, that state takes the change of the one without it.", "As the Fermi level rises through the gap, the defect's charge goes from +1 to −1. (+1/−1) lies 0.71 eV above the valence-band top and 1.57 eV below the conduction-band bottom. It takes more than one electron at once (negative U), and there the charge 0 lies 0.57 eV higher by a hydrogen-like estimate.", "Counting from the valence-band top, the study from r²SCAN's energies, in the same gap, has (+1/−1) at 0.67 eV.", "At a charge of −1, it has 4 Al at 2.08 to 2.50 Å. At a charge of +1, it has 1 Al at 1.75 Å and 1 P at 1.78 Å.", "The defect's own relaxation in HSE06 gained 0.11 eV at +1, 0.01 eV at 0 and 0.00 eV at −1."], "on DD-RSH-CAM": ["Our DFT code then relaxed the perfect cell and four of the defect's structures in DD-RSH-CAM, on the same lattice. The perfect cell's atoms hardly moved. The valence-band top is the perfect cell's highest level, moved by DD-RSH-CAM's step from its k-point to the true top, and the gap of 2.5 eV is DD-RSH-CAM's by our DFT code. DD-RSH-CAM's share of exact exchange falls from 100% at short range to 14% at long range, which is the inverse of the crystal's electronic permittivity, and is half way between at 0.4 Å.", "At each structure's end our DFT code searched for a lower electronic state, with the net spin free. The atoms were held in that search, so it can miss a state that is lower only once they have moved. For the states that count it found none more than 0.03 eV lower.", "With r²SCAN, VASP also relaxed the states that are stable or nearly so in a larger supercell, of 128 atoms whose images lie 15.5 Å apart, and corrected them likewise. That changed their energies by +0.07 eV at +1, +0.04 eV at 0 and −0.04 eV at −1. DD-RSH-CAM wasn't run in that cell, and its energies at those charges are given the same changes. Any other charge takes the change of the nearest one that was repeated without a trapped carrier. Where its own hole is spread and not trapped, that state takes the change of the one without it.", "As the Fermi level rises through the gap, the defect's charge goes from +1 to −1. (+1/−1) lies 0.89 eV above the valence-band top and 1.60 eV below the conduction-band bottom. It takes more than one electron at once (negative U), and there the charge 0 lies 0.75 eV higher by a hydrogen-like estimate.", "Counting from the valence-band top, the study from r²SCAN's energies, in HSE06's gap of 2.3 eV, has (+1/−1) at 0.67 eV. That puts (+1/−1) 1.61 eV below HSE06's conduction-band bottom.", "At a charge of −1, it has 4 Al at 2.07 to 2.50 Å. At a charge of +1, it has 1 P at 1.73 Å and 1 Al at 1.75 Å.", "The defect's own relaxation in DD-RSH-CAM gained 0.20 eV at +1, 0.06 eV at 0 and 0.01 eV at −1."]}, "run_times": ["HSE06 single point, with a search for lower states, in our DFT code (54 atoms): 130 s on 8 vCPUs (AMD EPYC).", "HSE06 relaxation, with a search for lower states, in our DFT code, 5 runs (54 to 55 atoms): 85 to 499 s each on 8 vCPUs (Intel Xeon).", "HSE06 band edges of the host in our DFT code (2 atoms): 13 s on 16 vCPUs (Intel Xeon).", "DD-RSH-CAM single point, with a search for lower states, in our DFT code (54 atoms): 991 s on 8 vCPUs (Intel Xeon).", "DD-RSH-CAM relaxation, with a search for lower states, in our DFT code, 5 runs (54 to 55 atoms): 95 to 609 s each on 8 vCPUs (AMD EPYC, Intel Xeon).", "DD-RSH-CAM band edges of the host in our DFT code (2 atoms): 37 s on 16 vCPUs (Intel Xeon).", "HSE06 single point of a reference in our DFT code (2 atoms): 5 s on 8 vCPUs (AMD EPYC).", "r²SCAN single point, with a search for lower states, in our DFT code, 3 runs (54 to 55 atoms): 36 to 99 s each on 8 vCPUs (AMD EPYC, Intel Xeon).", "r²SCAN single point of a reference in our DFT code (2 atoms): 5 s on 8 vCPUs (AMD EPYC)."]}